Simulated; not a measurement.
{"title": "On α-AlF₃(01-12) with one added AlF₃ unit, AlH(CH₃)₂ hands one H to one Al atom, and leaves with one of the surface's halogen atoms", "sort": "barrier of a ligand exchange", "process": "A model of a step in thermal atomic layer etching. Materials and reagents are varied systematically, so this pair needn't be a known or workable etch.", "equation": "F* + AlH(CH₃)₂ → H* + AlF(CH₃)₂", "notation": "A star marks what is bound to the surface. Each gas is the one written molecule, though some would condense or form dimers, as those of Al and Ga do strongly.", "surface": "α-AlF₃(01-12) with one added AlF₃ unit. The reacting atom is the added Al. It starts with 5 F as neighbours, of which 1 F is terminal. Only paths that hand the ligand to that atom were searched.", "series": [{"series": "On fluorides and fluorinated surfaces, AlH(CH₃)₂ hands one H to a metal atom, and leaves with one of the surface's halogen atoms", "what_changes": "the surface", "here": "α-AlF₃(01-12) with one added AlF₃ unit"}, {"series": "On surfaces of AlF₃, AlH(CH₃)₂ hands one H to a metal atom, and leaves with one of the surface's halogen atoms", "what_changes": "the face or the site", "here": "α-AlF₃(01-12) with one added AlF₃ unit"}, {"series": "On α-AlF₃(01-12) with one added AlF₃ unit, a reagent hands one H to one Al atom, and leaves with one of the surface's halogen atoms", "what_changes": "the reagent", "here": "AlH(CH₃)₂"}, {"series": "On α-AlF₃(01-12) with one added AlF₃ unit, Al(CH₃)₂L hands one L to one Al atom, and leaves with one of the surface's halogen atoms", "what_changes": "the ligand L", "here": "H"}], "method": {"slab": "The slab was cut from the crystal, at r²SCAN+rVV10's lattice, as a stoichiometric and nonpolar one whose ending the learned potential PET-MAD chose. Both its sides were relaxed in r²SCAN+rVV10 before its lowest atoms were held. One formula unit was then put on top, in the lowest place that the potential found, as a model of a rough surface. For this record DFT relaxed all but the 56 held atoms of the slab's 196 (Al₄₉F₁₄₇), in a periodic cell of 13.87 by 13.87 Å at 88° (1.92 nm²) that is 30 Å high.", "dft": "Plane-wave PAW DFT, with a cutoff of 570 eV (around which the plane waves fade out), the Γ point alone, Gaussian smearing of 0.02 eV and a dipole correction. Each gas is one molecule in a box, at the same cutoff. Structures were converged on r²SCAN+rVV10's own forces, to 0.03 eV/Å unless a doubt says otherwise, by our optimiser, in which a learned potential only chooses the next point. Each energy is then a single point with a search for lower electronic states, magnetic ones included. The values in HSE06-D3(BJ), rev-vdW-DF2, RPBE and ωB97M-V are such single points on r²SCAN+rVV10's structures, and not those methods' own minima or saddles. RPBE has no dispersion term, so can put a state that dispersion binds, as it does a large adsorbed molecule, far too high.", "search": "Paths were searched with the potential PET-MAD (PET-MAD-S 1.6, learned from r²SCAN without spin), with D3(BJ) added. From 15 choices of reacting atoms it relaxed 224 poses with the bonds half made, tried to climb from 44 of them to saddles, and drove the bonds from 20 other starts, and found 24 paths, repeats included. The choices were of these sorts: Al goes to a terminal F of the same Al atom; Al goes to a bridging F of the same Al atom; Al goes to a bridging F that isn't bonded to that Al atom. 2 of the lowest paths were then tried in DFT. The record gives one that runs downhill from the gas if there is one, and otherwise the lowest, preferring those without side reactions. A lower path, or another reaction altogether, may exist. Any barrier between the gas and the path's start wasn't searched for in DFT. Where a path's products lie above its saddle, it was ranked mostly by their energy in the potential. The potential also searched for deeper bound states, from about 30 starts in which the ligand had already passed.", "zero_point_terms": "They are harmonic, from the vibrations of 16 atoms at and around the reacting bonds, with all the others held.", "warnings": "The optimiser's points go through the program's interface for dynamics, which can warn of a trajectory's energy whenever the search jumps to an unrelated structure. A real change of electronic state at a given structure shows against its single point, and is then listed as a doubt."}, "known_errors": ["This sort missed our check against the temperatures at which chlorosilanes begin to exchange Cl for F on fluoride powders, which tests only an order. Over 14 cases, the path's highest point over the free reagent in r²SCAN+rVV10 put 16 of 22 like pairs (73%) in the measured order, where the mark was 75% and chance gives 50%. No other reagent or sort of surface was tested. Si(CH₃)₄, which doesn't react, lay above SiCl₄ on 5 of the 5 fluorides that have both values, where the mark was 5 of 6. No single step's measured barrier was found.", "A search with twice the effort and another seed led DFT to a highest saddle or a product over 0.1 eV lower in 8 of 28 repeated cases (by up to 1.19 eV), and to another sort of outcome in 3. On bare oxides alone, it found a lower one in 4 of 7. A finer k-mesh changed 14 cases' energies by 0.003 eV on average (0.4% of their mean size), and by at most 0.01.", "Molecules and crystals passed our check of the changes between like cases, against measured or tabulated enthalpies, which include the vibrations that these energies lack. r²SCAN+rVV10's mean errors, with their shares of the enthalpies' mean size, were 0.17 eV (5%) for 19 sublimations of halides, 0.10 eV (9%) for 13 gaseous dimers and adducts, 0.31 eV (33%) for 9 gas reactions that each exchange two to four F for Cl (half of it from InF₃ alone) and 0.33 eV (35%) for 4 reactions that form gaseous acetylacetonates. In the first two groups its values mostly lie above the enthalpies. On r²SCAN+rVV10's structures the four shares were 4, 8, 50 and 52% in HSE06-D3(BJ); 11, 10, 39 and 46% in rev-vdW-DF2; 43, 42, 41 and 53% in RPBE; 4, 5, 35 and 24% in ωB97M-V.", "Energies are electronic ones, extrapolated to no smearing, with no zero-point, thermal or entropy terms and no spin–orbit coupling. They hold for this slab and coverage, and the slab's size wasn't varied for this case."], "doubts": ["Some of these results are doubtful; see the notes after them."], "reacting_bonds": {"site_and_mechanism": "Al goes to a terminal F of the same Al atom", "bonds_to_form": ["H198–Al193", "Al197–F195"], "bonds_to_break": ["Al197–H198"], "bonds_free_to_break_or_stay": ["F195–Al193"]}, "outcome": "No saddle was found. The atoms were dragged into the product's bonding, and fell out of it when they were let go. So as far as it was followed, this path needs only the rise to the products apart. The rest of the way to the gas wasn't calculated. Off this path, a larger rise is the leaving molecule's desorption (with any later settling of the surface), after the exchange, from the most strongly bound state that a separate search found.", "values": [{"quantity": "rise with no saddle", "definition": "The energy of the products apart less that of the adsorbed complex. r²SCAN+rVV10 found no saddle on the way. The other methods didn't test for one.", "eV": {"HSE06-D3(BJ)": 2.2, "rev-vdW-DF2": 1.94, "RPBE": 1.16, "ωB97M-V": 2.15}, "zero_point_term_to_add_eV": {"r²SCAN+rVV10": -0.09}}, {"quantity": "adsorption energy", "definition": "The energy of the adsorbed complex less that of the reactants apart. It's negative where the gas binds. That state is a chemically bound adduct, with Al197–F179 formed. Only places near the reacting sites were searched.", "eV": {"r²SCAN+rVV10": -2.5, "HSE06-D3(BJ)": -2.42, "rev-vdW-DF2": -2.23, "RPBE": -1.46, "ωB97M-V": -2.39}, "agreement": "The slab's 4 methods with dispersion agree on the sign, and span 0.27 eV, or 11% of r²SCAN+rVV10's value. RPBE, without dispersion, has the same sign as r²SCAN+rVV10.", "zero_point_term_to_add_eV": {"r²SCAN+rVV10": 0.12}}, {"quantity": "reaction energy", "definition": "The energy of the products apart less that of the reactants apart. It's negative where the step releases energy. The surface after was relaxed from this path's end, and may not be in its lowest form.", "eV": {"r²SCAN+rVV10": -0.2, "HSE06-D3(BJ)": -0.22, "rev-vdW-DF2": -0.28, "RPBE": -0.29, "ωB97M-V": -0.24}, "agreement": "The slab's 4 methods with dispersion agree on the sign, and span 0.08 eV, or 40% of r²SCAN+rVV10's value. RPBE, without dispersion, has the same sign as r²SCAN+rVV10.", "zero_point_term_to_add_eV": {"r²SCAN+rVV10": 0.03}}, {"quantity": "energy of the deepest bound state that a separate search found", "definition": "From the reactants apart. The potential proposed it, and DFT relaxed it. The way into it wasn't calculated. In it the exchange is done, and the molecule that is to leave is still adsorbed. It has the bonds Al17–F195 1.79, F179–Al197 1.85, Al193–H198 1.55, F195–Al197 1.80, Al197–C199 1.93 and Al197–C203 1.94 Å.", "eV": {"r²SCAN+rVV10": -3.1, "HSE06-D3(BJ)": -2.96, "rev-vdW-DF2": -2.79, "RPBE": -1.91, "ωB97M-V": -3.05}, "agreement": "The slab's 4 methods with dispersion agree on the sign, and span 0.31 eV, or 10% of r²SCAN+rVV10's value. RPBE, without dispersion, has the same sign as r²SCAN+rVV10."}, {"quantity": "rise from that state", "definition": "The energy of the leaving gas and the surface after the step, less that state's. It is the leaving molecule's desorption (with any later settling of the surface), after the exchange, from the most strongly bound state that a separate search found. It matters only if the molecule reaches that state. The other values count from the path's own states.", "eV": {"r²SCAN+rVV10": 2.9, "HSE06-D3(BJ)": 2.74, "rev-vdW-DF2": 2.51, "RPBE": 1.62, "ωB97M-V": 2.81}, "agreement": "The slab's 4 methods with dispersion span 0.39 eV, or 13% of r²SCAN+rVV10's value."}], "states": {"about": "All of these are r²SCAN+rVV10's, unless a key names another method. An atom's number is its place in the cell, and a bonded neighbour is any atom within about 1.3 times the sum of the covalent radii, which at a saddle can be a mere contact. Energies count from the surface before the step, with any arriving gas far away. Stiff vibrations are the harmonic ones above 1300 cm⁻¹, of the atoms around the reacting bonds alone. A slab's gap and edges are those of the whole thin slab at its k-points, surface states and underside included, so they aren't the material's own. Where a molecule has no bound empty level, its LUMO is a state of its box. The dipole is the whole cell's, and is positive where its positive end is on top.", "in_order": [{"state": "the surface before the step", "is": "a minimum", "lengths_Å": {"F195–Al193": 1.63}, "bonded_neighbours_Å": {"Al193": "F195 1.63, F181 1.83, F196 1.84, F194 1.84, F183 1.85", "F195": "Al193 1.63"}, "bader_charges_e": {"Al193": 2.64, "F195": -0.86}, "gap_eV": {"r²SCAN+rVV10": 6.67, "HSE06-D3(BJ)": 8.11}, "band_edges_from_the_vacuum_eV": {"r²SCAN+rVV10": {"highest_filled": -9.94, "lowest_empty": -3.27}, "HSE06-D3(BJ)": {"highest_filled": -11.13, "lowest_empty": -3.02}}, "dipole_e_Å": 0.18}, {"state": "the arriving gas", "is": "a molecule of AlC₂H₇", "lengths_Å": {"Al197–H198": 1.59}, "bonded_neighbours_Å": {"Al197": "H198 1.59, C203 1.95, C199 1.95", "H198": "Al197 1.59"}, "bader_charges_e": {"Al197": 2.32, "H198": -0.77}, "homo_lumo_gap_eV": {"r²SCAN+rVV10": 5.52, "HSE06-D3(BJ)": 6.16}}, {"state": "the adsorbed complex", "is": "a minimum off the path, the lowest that was found with the gas whole, which may lie at another site", "energy_eV": -2.5, "lengths_Å": {"Al197–H198": 1.72, "Al197–F179": 1.85, "H198–Al17": 1.68}, "bonded_neighbours_Å": {"Al17": "H198 1.68, F106 1.78, F105 1.79, F107 1.83, F152 1.83, F138 1.84", "F179": "Al30 1.77, Al197 1.85", "Al197": "H198 1.72, F179 1.85, C203 1.93, C199 1.94", "H198": "Al17 1.68, Al197 1.72"}, "bader_charges_e": {"Al17": 2.62, "F179": -0.91, "Al197": 2.41, "H198": -0.8, "sum over the atoms from the gas": 0.12}, "gap_eV": {"r²SCAN+rVV10": 4.43, "HSE06-D3(BJ)": 5.32}, "dipole_e_Å": 0.57, "other_bonds_since_the_reactants": "Al17–H198 and F179–Al197 formed"}, {"state": "the path's start", "is": "a minimum", "energy_eV": -0.62, "lengths_Å": {"H198–Al193": 3.34, "Al197–F195": 2.03, "Al197–H198": 1.61, "F195–Al193": 1.67}}, {"state": "the path's end", "is": "no minimum, but the point to which the atoms were dragged", "energy_eV": -0.24, "lengths_Å": {"H198–Al193": 1.55, "Al197–F195": 1.66, "Al197–H198": 3.72, "F195–Al193": 4.5}}, {"state": "the surface after the step", "is": "a minimum", "lengths_Å": {"H198–Al193": 1.55}, "stiff_vibrations_per_cm": [2078], "bonded_neighbours_Å": {"Al193": "H198 1.55, F181 1.85, F194 1.87, F196 1.87, F183 1.88", "H198": "Al193 1.55"}, "bader_charges_e": {"Al193": 2.54, "H198": -0.72}, "gap_eV": {"r²SCAN+rVV10": 6.07, "HSE06-D3(BJ)": 7.02}, "band_edges_from_the_vacuum_eV": {"r²SCAN+rVV10": {"highest_filled": -9.08, "lowest_empty": -3.01}, "HSE06-D3(BJ)": {"highest_filled": -9.77, "lowest_empty": -2.75}}, "dipole_e_Å": 0.45}, {"state": "the leaving gas", "is": "a molecule of AlC₂H₆F", "lengths_Å": {"Al197–F195": 1.66}, "bonded_neighbours_Å": {"F195": "Al197 1.66", "Al197": "F195 1.66, C199 1.94, C203 1.94"}, "bader_charges_e": {"F195": -0.89, "Al197": 2.41}, "homo_lumo_gap_eV": {"r²SCAN+rVV10": 6.15, "HSE06-D3(BJ)": 6.69}}]}, "structures": {"about": "Positions in Å of the reacting groups and the atoms that hold them, with the vacuum along +z. The minima and saddles are r²SCAN+rVV10's. The slab is periodic in its plane, so two bonded atoms may be printed a cell apart.", "the path's start": "F181 3.50 0.84 16.39; F183 1.05 3.35 16.56; Al193 2.29 2.08 16.93; F194 1.07 0.82 16.41; F195 2.39 1.98 18.59; F196 3.59 3.25 16.42; Al197 1.56 2.95 20.17; H198 0.77 3.98 19.22; C199 0.54 1.46 20.93; H200 1.18 0.63 21.22; H201 0.00 1.77 21.83; H202 -0.21 1.06 20.24; C203 3.19 3.60 21.03; H204 3.85 2.79 21.36; H205 3.78 4.25 20.38; H206 2.96 4.19 21.93", "the surface after the step": "F181 3.51 0.82 16.38; F183 1.04 3.37 16.58; Al193 2.30 2.06 17.04; F194 1.07 0.81 16.40; F196 3.59 3.25 16.41; H198 2.34 2.02 18.59", "the deeper bound state": "Al17 7.39 0.35 14.73; F179 7.00 -2.63 16.50; F181 3.50 0.83 16.38; F183 1.03 3.38 16.58; Al193 2.30 2.06 17.04; F194 1.06 0.81 16.40; F195 7.76 -0.10 16.42; F196 3.59 3.26 16.41; Al197 7.58 -1.35 17.70; H198 2.33 2.03 18.58; C199 6.01 -0.86 18.72; H200 5.77 -1.59 19.50; H201 6.13 0.10 19.21; H202 5.12 -0.78 18.08; C203 9.34 -1.92 18.28; H204 10.11 -1.21 17.95; H205 9.42 -1.99 19.37; H206 9.61 -2.91 17.89"}, "notes_on_the_results": {"doubts": ["Another proposed path, which might be lower, came to nothing in DFT. The path has a hump, at which no saddle was found.", "In the adsorbed complex, from which the rise with no saddle counts, the gas is bonded to F179 and not to the reacting site. In r²SCAN+rVV10 1.88 eV of that value is its move from there to the path's start."]}, "run_times": ["search for a molecule's low forms with the learned potential OrbMol-v2, 2 runs (10 atoms): 14 to 18 s each on 8 vCPUs (AMD EPYC, Intel Xeon).", "search for the step's paths with the learned potential PET-MAD and D3(BJ) (206 atoms): 8,052 s on 16 vCPUs (Intel Xeon).", "r²SCAN+rVV10 relaxation, with the learned potential PET-MAD choosing the steps, 9 runs (196 to 206 atoms): 85 to 291 s each on 16 vCPUs (AMD EPYC, Intel Xeon).", "r²SCAN+rVV10 single point, with a search for lower electronic states, 11 runs (196 to 206 atoms): 101 to 209 s each on 16 vCPUs (AMD EPYC, Intel Xeon, Intel Xeon 6975P-C).", "r²SCAN+rVV10 relaxation of a molecule in the DFT code, with the learned potential PET-MAD choosing the steps, 3 runs (10 atoms): 21 to 36 s each on 8 vCPUs (AMD EPYC).", "r²SCAN+rVV10 single point of a molecule in the DFT code, with a search for lower electronic states, 5 runs (10 atoms): 26 to 62 s each on 8 vCPUs (AMD EPYC).", "r²SCAN+rVV10 search for saddles and their ends in the DFT code, with the learned potential PET-MAD choosing the steps (206 atoms): 7,919 s on 16 vCPUs (AMD EPYC).", "rev-vdW-DF2 single point of a molecule in the DFT code, with a search for lower electronic states, 4 runs (10 atoms): 22 to 37 s each on 8 vCPUs (AMD EPYC).", "RPBE single point of a molecule in the DFT code, with a search for lower electronic states, 4 runs (10 atoms): 12 to 24 s each on 8 vCPUs (AMD EPYC).", "HSE06-D3(BJ) single point of a molecule in the DFT code, with a search for lower electronic states, 4 runs (10 atoms): 26 to 53 s each on 8 vCPUs (AMD EPYC).", "ωB97M-V single point of a molecule in the DFT code, with a search for lower electronic states, 3 runs (10 atoms): 65 to 128 s each on 8 vCPUs (AMD EPYC).", "rev-vdW-DF2 single point, with a search for lower electronic states, 4 runs (196 to 206 atoms): 64 to 110 s each on 16 vCPUs (AMD EPYC).", "RPBE single point, with a search for lower electronic states, 4 runs (196 to 206 atoms): 46 to 93 s each on 16 vCPUs (AMD EPYC, Intel Xeon).", "HSE06-D3(BJ) single point, with a search for lower electronic states, 3 runs (196 atoms): 17 to 19 s each on one H200.", "ωB97M-V single point, with a search for lower electronic states, 2 runs (196 to 206 atoms): 44 to 56 s each on one H100.", "rev-vdW-DF2 single points on 2 structures in the DFT code, with a search for lower electronic states (206 atoms): 283 s on 16 vCPUs (Intel Xeon).", "RPBE single points on 2 structures in the DFT code, with a search for lower electronic states (206 atoms): 415 s on 16 vCPUs (Intel Xeon).", "HSE06-D3(BJ) single points on 2 structures in the DFT code, with a search for lower electronic states (206 atoms): 40 s on one H100.", "ωB97M-V single points on 2 structures in the DFT code, with a search for lower electronic states (206 atoms): 99 s on one H100.", "r²SCAN+rVV10 force constants by finite differences in the DFT code, 3 runs (196 to 206 atoms): 732 to 1,447 s each on 16 vCPUs (AMD EPYC, Intel Xeon 6975P-C).", "r²SCAN+rVV10 force constants by finite differences in the DFT code, 2 runs (10 atoms): 249 to 383 s each on 8 vCPUs (AMD EPYC).", "search for bound states with the learned potential PET-MAD and D3(BJ) (206 atoms): 736 s on 16 vCPUs (AMD EPYC).", "HSE06-D3(BJ) single point, with a search for lower electronic states (206 atoms): 21 s on one H100.", "ωB97M-V single point, with a search for lower electronic states, 2 runs (196 atoms): 49 to 52 s each on one H200.", "search for low forms with the learned potential PET-MAD and D3(BJ) (196 atoms): 2,082 s on 16 vCPUs (Intel Xeon).", "r²SCAN+rVV10 relaxation of a molecule in the DFT code, with the learned potential OrbMol-v2 choosing the steps, 2 runs (10 atoms): 28 to 42 s each on 16 vCPUs (AMD EPYC).", "a run of the DFT code that needed more memory (10 atoms): 49 s on 8 vCPUs (AMD EPYC).", "ωB97M-V single point of a molecule in the DFT code, with a search for lower electronic states (10 atoms): 19 s on one H200."]}